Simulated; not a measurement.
{"formula": "Zn2AuGaTe4", "space_group": "I-42m", "property": "spin–orbit splittings at the band edges", "method": {"name": "r²SCAN with spin–orbit coupling", "program": "dft", "known_error": "In our tests on 11 semiconductors with no atom heavier than tellurium, r²SCAN's split-off energies were typically 5% under the measured ones (in Carrier and Wei, arXiv:cond-mat/0403409), while its gaps are usually too narrow, and its spin splittings have had only one test against measurement (Sakano et al., arXiv:1205.3005)."}, "notes": ["The bands, and so the gap, were made self-consistent with spin–orbit coupling, with no atom moved.", "The remaining notes are on the crystal's structure and ground state.", "Without spin–orbit coupling, a narrow gap in r²SCAN+rVV10 of a compound of Sb, Te, Hg or Tl can be too wide as well as too narrow.", "With spin–orbit coupling a gap in r²SCAN+rVV10 is usually too narrow, so it needn't be nearer the real one than the gap without."], "structure": {"cell": {"a": 6.161, "c": 12.129}, "sites": [["Au", "2a", 0, 0, 0], ["Zn", "4d", 0, 0.5, 0.25], ["Ga", "2b", 0, 0, 0.5], ["Te", "8i", 0.2562, 0.2562, 0.1274]], "relaxed_in": "r²SCAN+rVV10", "starting_structure": "a guess, made by putting other elements into a known structure and scaling its cell"}, "values": {"r²SCAN_gap_without_the_coupling_eV": 0.87, "r²SCAN_gap_with_the_coupling_eV": 0.64, "valence_top_at": "Γ", "conduction_bottom_at": "Γ", "valence_split_off_energy_eV": 0.61, "valence_spin_splitting_meV": 0, "valence_spin_splitting_coefficient_α_eV_Å": 0.08, "conduction_spin_splitting_meV": 0, "conduction_spin_splitting_coefficient_α_eV_Å": 0.34}, "ground_state": {"method": "r²SCAN+rVV10", "program": "dft", "energy_above_hull_meV_per_atom": 32, "magnetic_order": "none"}, "notes_on_the_results": {"notes": ["Without the coupling, the valence edge at Γ has three levels within 7.4 meV. With it, the second pair of levels there lies 11 meV lower than the first, and the third 620 meV lower. That fits one threefold level which the crystal field has split, with a split-off energy of 615 meV, though the levels' orbitals weren't examined.", "Without the coupling, the conduction edge isn't a threefold level that lies clear of the other bands, so it gets no split-off energy.", "Spins at the valence edge: the band's two branches lie within 1 meV of each other. Near Γ they part by 2αk, with a linear coefficient α of 0.08 eV Å across [0 0 1] and next to nothing along it. The spins turn the opposite way to k as k goes round the point, in Dresselhaus's pattern. Their component along any one axis makes up at most 50% of their squared length, with each direction of k weighted by its splitting squared. Rashba's pattern makes up 0% of the spins' squared length, with the same weights.", "Spins at the conduction edge: the band's two branches lie within 1 meV of each other. Near Γ they part by 2αk, with a linear coefficient α of 0.34 eV Å across [0 0 1] and next to nothing along it. The spins turn the opposite way to k as k goes round the point, in Dresselhaus's pattern. Their component along any one axis makes up at most 50% of their squared length, with each direction of k weighted by its splitting squared. Rashba's pattern makes up 0% of the spins' squared length, with the same weights."]}, "run_times": {"this_property": ["r²SCAN single point, 2 runs (8 atoms): 8 s (36 k-points) and 15 s (200 k-points) on 4 vCPUs (AMD EPYC).", "r²SCAN single point with band energies, 2 runs (8 atoms, 5×5×5 k-mesh): 15 s (bands at 3 k-points) and 41 s (bands at 70 k-points) on 4 vCPUs (AMD EPYC).", "r²SCAN+SOC single point with band energies (8 atoms, 75 k-points, with a search for the band edges over many further k-points): 25 s on 16 vCPUs (AMD EPYC).", "Together these used 12 vCPU-minutes."]}}